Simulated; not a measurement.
{"formula": "CrNi6Au", "space_group": "P4/mmm", "property": "magnetic ground state among collinear orders", "method": {"name": "r²SCAN", "program": "dft", "known_error": "On metals of V to Ni other than oxides and halides in our tests, it told rightly whether a magnet has a net moment or is an antiferromagnet in 82 of 96, made strong magnets' net moments 14% too large on average, and gave moments to 13 of 22 that have no magnetic order. Its competing phases and elements may have used any of our builds. Put on one zero, their energies agreed within 0.13 meV per atom in nine of ten, but about one magnetic run in fifty ended in another state."}, "notes": ["The moments are spins alone, and a site's is that within a sphere whose radius is about 0.4 of its atom's shortest bond.", "A label such as Ni1 counts that element's sites, in the structure's order.", "The values with spin–orbit coupling rest on a further run, with no atom moved and the spins started along c. All the others leave it out.", "Moments that are too large can reverse the polarisation's sign, as they do in iron.", "r²SCAN puts the magnetic metals Cr, Fe and Co too low in energy beside many of their compounds, so one that has been made can seem unstable, most of all where that element is among its competing phases.", "In our tests r²SCAN made most magnetic metals' net moments too large, a few by over half. A weak moment can be several times too large, and even a large one may not be real."], "caution": "Some of these results are doubtful; see the notes after them.", "structure": {"cell": {"a": 3.59, "c": 7.225}, "sites": [["Cr", "1a", 0, 0, 0], ["Ni", "1c", 0.5, 0.5, 0], ["Ni", "1d", 0.5, 0.5, 0.5], ["Ni", "4i", 0, 0.5, 0.2373], ["Au", "1b", 0, 0, 0.5]], "relaxed_in": "r²SCAN", "starting_structure": "a guess, made by putting other elements into a known structure and scaling its cell"}, "values": {"magnetic_order": "ferrimagnetic", "kind_of_order_is_decided_in_this_method": true, "net_moment_μB_per_formula_unit": 2.53, "magnetisation_T": 0.32, "site_moments_μB": {"Cr": [2.48, -2.53], "Ni1": 0.41, "Ni2": 0.63, "Ni3": 0.43, "Au": [0.11, 0.01]}, "spin_polarisation_at_fermi_level_percent": -38, "with_spin_orbit": {"sizes_of_spin_moments_μB": {"Cr": 2.49, "Ni": {"from": 0.39, "to": 0.62}}, "net_spin_moment_μB_per_formula_unit": 2.41}, "without_it_on_the_same_k_points": {"sizes_of_spin_moments_μB": {"Cr": 2.49, "Ni": {"from": 0.39, "to": 0.63}}, "net_spin_moment_μB_per_formula_unit": 2.42}, "list_of_orders": [{"order": "the ground state's order (spins opposed in all of the Cr–Cr pairs at 3.58 Å and none at 7.24 Å)", "energy_meV_per_magnetic_atom": -18.6}, {"order": "spins opposed in all of the Cr–Cr pairs at 3.58 Å and all at 7.24 Å", "energy_meV_per_magnetic_atom": -14.5}, {"order": "spins opposed in none of the Cr–Cr pairs at 3.58 Å and all at 7.24 Å", "energy_meV_per_magnetic_atom": -11.4}, {"order": "parallel spins on Cr with Ni1, Ni2 and Ni3 opposed", "energy_meV_per_magnetic_atom": -2.2}, {"order": "parallel spins", "energy_meV_per_magnetic_atom": 0}]}, "ground_state": {"method": "r²SCAN", "program": "dft", "energy_above_hull_meV_per_atom": 108}, "notes_on_the_results": {"notes": ["By their coarse meshes of k-points, the list's energies can be several meV off.", "The polarisation is averaged over about 0.1 eV, and is negative since it favours the minority spin.", "Spins are opposed in all of the Cr–Cr pairs at 3.59 Å and in none of the Ni2–Ni2 pairs at 3.59 Å.", "This is the lowest state found from eight collinear starts. The list's distances and energies, per magnetic atom, are from rougher runs with fewer k-points, on the structure relaxed from parallel spins. With the two compared states relaxed and with the full k-points, this state lies 16.7 meV per magnetic atom below the state that is the list's zero. The list leaves out further states, from +16.9 up. The atoms that count as magnetic here are all of the Cr and 1/6 of the Ni."]}}